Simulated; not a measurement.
{"subject": "Diffusion of one Rh adatom at an A step (with a square microfacet) of Ru(0001)", "series": ["Adatoms at an A step (with a square microfacet) of Ru(0001), in which the adatom changes", "Rh adatoms at an A step (with a square microfacet) of metals' close-packed faces, in which the substrate's metal changes"], "substrate": "The cell has Ru₁₀₈ and one adatom, in 8.07 × 19.12 Å at 90°, and is 24.5 Å high. It was cut from the hcp crystal (a = 2.691 Å in PBEsol, and r²SCAN+rVV10's c/a of 1.577), with close-packed rows along x, and its lowest 54 atoms are held. The slab is the vicinal (1 0 -1 8) face, whose straight steps have no kinks and lie only four or five rows apart. The clean slab was relaxed in each semilocal method, also from one random shake, which found nothing lower by over 0.02 eV. No other reconstruction was tried, whatever the real face does.", "method": {"PBEsol": "Plane-wave PAW in the DFT code, with a cutoff of 420 eV (the middle of a smooth one), 4 × 2 k-points shifted off Γ, Gaussian smearing of 0.15 eV extrapolated to zero, and a dipole correction. Sites and saddles were run without spin, unless a test of each found a lower magnetic state. Each site and saddle is converged to 0.03 eV/Å on DFT's own forces, and each saddle's DFT curvature along its path is negative or nearly zero, unless a doubt says otherwise. Forces had an SCF tolerance of 1e-6 eV an atom, which is looser than the default. Each energy had the default, and the program's search for lower electronic states. In a magnetic slab that search keeps the order of the slab's moments.", "r²SCAN+rVV10": "Converged in the same way at its own lattice constant (+0.2%), with a cutoff of 450 eV. Its points began at PBEsol's, and it had no search of its own for other sites or paths.", "RPBE": "Converged in the same way at its own lattice constant (+1.6%), with a cutoff of 420 eV. Its points began at PBEsol's, and it had no search of its own for other sites or paths.", "search": "The learned potential PET-MAD-S v1.6.0 and then PET-OMAD-S v1.0.0, corrected to this case's 38 PBEsol points, proposed the structures. From 18 unlike places it found 8 sites and traced 5 paths between sites, and 2 exchanges with one surface atom, of which DFT followed the lowest if it came within about 0.6 eV of the hops. Every energy here is DFT's, but which sites a saddle joins, and the stability of each point in other directions, rest on that corrected potential.", "left_out": "The energies have no zero-point or thermal part, and no spin–orbit coupling. The cell is neutral, and the surface has no defects but those named."}, "known_errors": ["Against 5 measured barriers along steps, r²SCAN+rVV10's median error is 35% (0.27 eV), and against 10 measured Ehrlich–Schwoebel barriers it is 0.15 eV (120% of their mean size), with 0.68 eV the worst. PBEsol's are 39% and 136%, and RPBE's 30% and 98%. Always guessing the median measured value would err by 18% and 0.05 eV (44%), so both miss our marks. It was noticed afterwards that one measured descent probably counts from a trap at the step's brink. Counted so, r²SCAN+rVV10's median error falls to 0.10 eV (85%), which still misses. Real steps have kinks, at which descent can be easier. On flat faces, mostly of metals, r²SCAN+rVV10's barriers have a median error of 26% against 87 measurements, which misses our mark of 20%.", "Against 26 measured adsorption energies of metal atoms, nearly all on metals, r²SCAN+rVV10's median error is 26% (0.53 eV; always guessing the measured median gives 15%), and it binds too strongly in 21. That misses our mark of 10%.", "A harder search from other starts, begun on another potential, was made for 7 random cases of this sort (1 slower one had not ended, and may do worse). It changed none of 27 barriers by over 0.03 eV, and 1 more had a value in only one of the searches. Rearranged structures are only met by chance, and it met one over 0.1 eV below the usual search's lowest in none of those cases.", "In 4 random cases at steps, one more layer with a finer k-mesh and more vacuum changed barriers by a mean of 0.02 eV (4% of their mean size) and at most 0.05 eV, and adsorption energies by a mean of 0.01 eV (1% or less of their mean size) and at most 0.01 eV. It changed one case's Ehrlich–Schwoebel barriers by more, from +0.09 to -0.06 eV by a hop, and from -0.07 to -0.16 by exchange. Wider terraces weren't tried. "], "meanings": "An adsorption energy is from the clean slab and the free atom, and is negative where the atom binds. The terrace's hop runs along the step, between the first and second rows behind the edge's own. A barrier for descending counts from the lowest site at the brink, or from the terrace's if the brink has none. An Ehrlich–Schwoebel barrier is the descent's saddle less that of the terrace's hop. In an exchange the adatom takes the place of an atom of the edge, and pushes it out to the step's foot. Exchange on the terrace and along the foot isn't covered, though on some (100) faces it is the terrace's easier move.", "doubts": ["Some of these results are doubtful; see the notes after them."], "energies_eV": {"barrier for hopping along the step's foot": {"PBEsol": 0.969, "r²SCAN+rVV10": 0.949, "RPBE": 0.83}, "barrier for descending by a hop": {"PBEsol": 0.908, "r²SCAN+rVV10": 0.885, "RPBE": 0.764}, "Ehrlich–Schwoebel barrier, by a hop": {"PBEsol": 0.44, "r²SCAN+rVV10": 0.453, "RPBE": 0.327}, "barrier for descending by exchange": {"PBEsol": 0.724, "r²SCAN+rVV10": 0.646, "RPBE": 0.693}, "Ehrlich–Schwoebel barrier, by exchange": {"PBEsol": 0.257, "r²SCAN+rVV10": 0.215, "RPBE": 0.256}, "energy at the step's foot, from the terrace": {"PBEsol": -1.17, "r²SCAN+rVV10": -1.124, "RPBE": -0.936}, "adsorption energy at the step's foot": {"PBEsol": -6.878, "r²SCAN+rVV10": -6.024, "RPBE": -5.302}}, "agreement_between_methods": ["The barrier for hopping along the step's foot spans 0.139 eV among these 3 methods, or 15% of their mean size.", "The adsorption energy at the step's foot spans 1.576 eV among these 3 methods, or 26% of their mean size.", "Of descent by a hop and descent by exchange, descent by exchange is lower in PBEsol, r²SCAN+rVV10 and RPBE.", "They agree on the sign of each energy that more than one of them gives."], "rates_per_second": {"about": "At 25, 100, 250 and 400 °C, for crossing one copy of that saddle from the site that its barrier counts from, by transition-state theory with no tunnelling or recrossing. Every method takes PBEsol's prefactors, which treat the adatom alone, on a held slab, as a quantum harmonic oscillator. The prefactors haven't been checked against measurements, and an error of 0.1 eV in a barrier changes a rate 49-fold at 25 °C and 5.6-fold at 400 °C.", "hopping on the terrace": {"prefactor": "3.6e12, 3.5e12, 3.5e12, 3.5e12 (from vibrations of 3.2, 3.3 and 6.0 THz at the site, and 3.0 and 5.9 THz across the saddle)", "PBEsol": "5.5e3, 3.3e5, 3.4e7, 4.4e8", "r²SCAN+rVV10": "9.2e3, 4.9e5, 4.5e7, 5.5e8", "RPBE": "4.5e4, 1.7e6, 1.1e8, 1.1e9", "fastest_over_slowest": "8.2, 5.4, 3.3, 2.5"}, "hopping along the step's foot": {"prefactor": "5.2e12, 5.2e12, 5.2e12, 5.2e12 (from vibrations of 3.6, 3.8 and 5.6 THz at the site, and 2.6 and 5.9 THz across the saddle)", "PBEsol": "2.2e-4, 4.3e-1, 2.4e3, 2.9e5", "r²SCAN+rVV10": "4.8e-4, 7.9e-1, 3.7e3, 4.0e5", "RPBE": "4.9e-2, 3.2e1, 5.2e4, 3.1e6", "fastest_over_slowest": "2.2e2, 75, 22, 11"}, "descending by a hop": {"prefactor": "2.9e12, 2.9e12, 2.9e12, 2.9e12 (from vibrations of 3.0, 3.0 and 6.1 THz at the site, and 3.1 and 6.0 THz across the saddle)", "PBEsol": "1.3e-3, 1.6e0, 5.1e3, 4.5e5", "r²SCAN+rVV10": "3.2e-3, 3.2e0, 8.5e3, 6.8e5", "RPBE": "3.5e-1, 1.4e2, 1.2e5, 5.4e6", "fastest_over_slowest": "2.7e2, 88, 24, 12"}, "descending by exchange": {"prefactor": "3.6e12, 3.5e12, 3.5e12, 3.5e12 (assumed to be that for hopping on the terrace, so these rates may be tenfold off or more)", "PBEsol": "2.1e0, 5.9e2, 3.7e5, 1.3e7", "r²SCAN+rVV10": "4.3e1, 6.7e3, 2.1e6, 5.1e7", "RPBE": "6.9e0, 1.5e3, 7.4e5, 2.3e7", "fastest_over_slowest": "21, 11, 5.6, 3.8"}}, "sites_and_saddles_in_PBEsol": {"terrace site": {"nearest_neighbours_A": "3 Ru at 2.42", "distance_beyond_the_edge's_row_A": -2.96, "height_over_the_edge's_row_A": 1.8, "most_displaced_atom_of_the_slab": "Ru, by 0.15 Å", "adatom's_Bader_charge_e": -0.18, "adatom's_Hirshfeld_moment_muB": 0.0, "change_in_the_work_function_eV": -0.22, "atoms_around_the_adatom_A": "Rh 0.00 0.00 0.00; Ru -1.47 1.20 -1.51; Ru 1.47 1.20 -1.51; Ru 0.00 -1.29 -2.06; Ru 0.00 3.34 -1.09; Ru 2.70 -1.16 -2.06; Ru -2.70 -1.16 -2.06; Ru 0.00 0.81 -3.73"}, "saddle on the terrace": {"nearest_neighbours_A": "1 Ru at 2.39, 1 Ru at 2.40, 1 Ru at 2.71", "distance_beyond_the_edge's_row_A": -3.55, "height_over_the_edge's_row_A": 1.94, "most_displaced_atom_of_the_slab": "Ru, by 0.13 Å", "adatom's_Bader_charge_e": -0.16, "adatom's_Hirshfeld_moment_muB": 0.0, "change_in_the_work_function_eV": -0.2, "adatom's_rough_share_of_the_motion_along_the_path": 0.9, "atoms_around_the_adatom_A": "Rh 0.00 0.00 0.00; Ru -1.01 -0.67 -2.06; Ru 0.45 1.81 -1.51; Ru 1.71 -0.57 -2.02; Ru -2.31 1.73 -1.55; Ru 0.37 -2.84 -2.58; Ru 3.10 1.74 -1.56; Ru -0.96 1.41 -3.75; Ru -0.97 3.91 -1.11"}, "site at the brink": {"energy_over_the_terrace_site_eV": 0.053, "nearest_neighbours_A": "2 Ru at 2.43, 1 Ru at 2.46", "distance_beyond_the_edge's_row_A": -0.62, "height_over_the_edge's_row_A": 1.85, "most_displaced_atom_of_the_slab": "Ru, by 0.12 Å", "adatom's_Bader_charge_e": -0.2, "adatom's_Hirshfeld_moment_muB": 0.0, "change_in_the_work_function_eV": -0.18, "atoms_around_the_adatom_A": "Rh 0.00 0.00 0.00; Ru -1.42 1.10 -1.64; Ru 1.42 1.10 -1.64; Ru 0.00 -1.24 -2.13; Ru -2.70 -1.14 -2.13; Ru 2.70 -1.14 -2.13; Ru 0.00 0.81 -3.77"}, "saddle of the descent by a hop": {"energy_over_the_terrace_site_eV": 0.961, "nearest_neighbours_A": "2 Ru at 2.34", "distance_beyond_the_edge's_row_A": 0.94, "height_over_the_edge's_row_A": 1.67, "most_displaced_atom_of_the_slab": "Ru, by 0.09 Å", "adatom's_Bader_charge_e": -0.15, "adatom's_Hirshfeld_moment_muB": 0.0, "change_in_the_work_function_eV": -0.15, "adatom's_rough_share_of_the_motion_along_the_path": 0.94, "atoms_around_the_adatom_A": "Rh 0.00 0.00 0.00; Ru -1.42 -0.52 -1.79; Ru 1.42 -0.52 -1.79; Ru 0.00 -2.66 -2.29; Ru -1.36 1.56 -3.41; Ru 1.36 1.56 -3.41; Ru 0.00 -0.72 -3.96"}, "saddle of the descent by exchange": {"energy_over_the_terrace_site_eV": 0.777, "nearest_neighbours_A": "1 Ru at 2.32, 1 Ru at 2.44, 1 Ru at 2.64, 1 Ru at 2.71", "distance_beyond_the_edge's_row_A": -0.5, "height_over_the_edge's_row_A": 1.3, "most_displaced_atom_of_the_slab": "Ru, by 1.34 Å, with its neighbours 1 Rh at 2.32, 1 Ru at 2.35, 1 Ru at 2.39, 1 Ru at 2.68 Å", "adatom's_Bader_charge_e": -0.22, "adatom's_Hirshfeld_moment_muB": 0.0, "change_in_the_work_function_eV": -0.07, "adatom's_rough_share_of_the_motion_along_the_path": 0.39, "atoms_around_the_adatom_A": "Rh 0.00 0.00 0.00; Ru 1.08 1.86 -0.88; Ru -1.02 -1.49 -1.64; Ru -2.27 0.75 -1.10; Ru 1.70 -1.41 -1.57; Ru 3.18 0.74 -1.10; Ru -0.98 0.59 -3.28; Ru 1.68 0.59 -3.17; Ru 0.31 2.92 -2.82; Ru 0.35 -1.70 -3.78"}, "site at the step's foot": {"energy_over_the_terrace_site_eV": -1.17, "nearest_neighbours_A": "2 Ru at 2.51, 2 Ru at 2.59, 1 Ru at 2.69", "distance_beyond_the_edge's_row_A": 2.26, "height_over_the_edge's_row_A": 0.02, "most_displaced_atom_of_the_slab": "Ru, by 0.05 Å", "adatom's_Bader_charge_e": -0.19, "adatom's_Hirshfeld_moment_muB": 0.0, "change_in_the_work_function_eV": -0.04, "atoms_around_the_adatom_A": "Rh 0.00 0.00 0.00; Ru 1.39 -0.10 -2.09; Ru -1.39 -0.10 -2.09; Ru 1.34 -2.15 -0.51; Ru -1.34 -2.15 -0.51; Ru 0.00 2.14 -1.63; Ru 0.00 -2.40 -2.63; Ru 2.70 2.15 -1.66; Ru -2.70 2.15 -1.66; Ru 0.00 1.11 -4.01"}, "saddle along the step's foot": {"energy_over_the_terrace_site_eV": -0.202, "nearest_neighbours_A": "1 Ru at 2.39, 1 Ru at 2.54, 2 Ru at 2.80", "distance_beyond_the_edge's_row_A": 2.64, "height_over_the_edge's_row_A": 0.07, "most_displaced_atom_of_the_slab": "Ru, by 0.12 Å", "adatom's_Bader_charge_e": -0.15, "adatom's_Hirshfeld_moment_muB": 0.0, "change_in_the_work_function_eV": -0.06, "adatom's_rough_share_of_the_motion_along_the_path": 0.97, "atoms_around_the_adatom_A": "Rh 0.00 0.00 0.00; Ru 0.00 -0.45 -2.34; Ru 0.00 -2.45 -0.67; Ru 1.32 1.74 -1.76; Ru -1.32 1.74 -1.76; Ru 2.68 -0.45 -2.24; Ru -2.69 -0.45 -2.24; Ru 2.69 -2.55 -0.64; Ru -2.69 -2.55 -0.64; Ru 1.35 -2.76 -2.77; Ru -1.35 -2.76 -2.77"}}, "clean_surface": {"work_function_eV": {"PBEsol": 4.84, "r²SCAN+rVV10": 4.81, "RPBE": 4.54}, "largest_Hirshfeld_moment_of_an_atom_muB": {"PBEsol": 0.0, "r²SCAN+rVV10": 1.0, "RPBE": 0.0}}, "free_atom": {"moment_muB": {"PBEsol": 3.0, "r²SCAN+rVV10": 3.0, "RPBE": 3.0}}, "notes_on_the_results": {"doubts": ["For the saddle of the descent by a hop, the program warned in r²SCAN+rVV10 that it couldn't confirm the electronic state as the lowest.", "The clean slab is magnetic in r²SCAN+rVV10 (up to 1.00 μB on an atom), but not in PBEsol and RPBE. That magnetism may be an error of the functional, which its values then carry."]}, "run_times": ["r²SCAN+rVV10 relaxation of a bulk metal in the DFT code (2 atoms): 12 s on 8 vCPUs (AMD EPYC).", "r²SCAN+rVV10 relaxation of a clean slab (108 atoms): 6,406 s on 16 vCPUs (AMD EPYC).", "PBEsol relaxation of a bulk metal in the DFT code (2 atoms): 8 s on 8 vCPUs (AMD EPYC).", "PBEsol relaxation of a clean slab, 2 runs (108 atoms): 129 to 625 s each on 16 vCPUs (AMD EPYC).", "search for sites and paths on the learned potential PET-MAD-S v1.6.0 (109 atoms): 379 s on 8 vCPUs (AMD EPYC).", "PBEsol single points that steer the search in the DFT code, 6 runs (109 atoms): 264 to 823 s each on 16 vCPUs (AMD EPYC, AMD EPYC 9755, Intel Xeon, Intel Xeon 6975P-C).", "search for sites and paths on the learned potential PET-OMAD-S v1.0.0, corrected to the DFT points so far, 2 runs (109 atoms): 376 to 412 s each on 8 vCPUs (Intel Xeon).", "PBEsol points that settle a minimum, and its search for lower states, in the DFT code, 3 runs (109 atoms): 544 to 1,157 s each on 16 vCPUs (AMD EPYC 9R45, Intel Xeon).", "PBEsol points that settle a saddle, and its search for lower states, in the DFT code, 4 runs (109 atoms): 776 to 3,039 s each on 16 vCPUs (AMD EPYC, Intel Xeon, Intel Xeon 6975P-C).", "PBEsol single point of a clean slab, with the search for lower states, in the DFT code (108 atoms): 435 s on 16 vCPUs (AMD EPYC).", "PBEsol states of a free atom in the DFT code (1 atoms): 15 s on 8 vCPUs (AMD EPYC).", "PBEsol single points for the adatom's vibrations in the DFT code, 6 runs (109 atoms): 334 to 612 s each on 16 vCPUs (AMD EPYC, Intel Xeon 6975P-C).", "r²SCAN+rVV10 single point of a clean slab, with the search for lower states, in the DFT code (108 atoms): 4,851 s on 16 vCPUs (AMD EPYC).", "r²SCAN+rVV10 states of a free atom in the DFT code (1 atoms): 35 s on 8 vCPUs (AMD EPYC).", "r²SCAN+rVV10 points that settle a minimum, and its search for lower states, in the DFT code, 3 runs (109 atoms): 5,681 to 9,513 s each on 32 vCPUs (AMD EPYC 9755).", "r²SCAN+rVV10 points that settle a saddle, and its search for lower states, in the DFT code, 4 runs (109 atoms): 3,969 to 9,354 s each on 32 vCPUs (AMD EPYC, AMD EPYC 9755, Intel Xeon).", "RPBE relaxation of a bulk metal in the DFT code (2 atoms): 8 s on 8 vCPUs (AMD EPYC).", "RPBE relaxation of a clean slab, 2 runs (108 atoms): 229 to 538 s each on 16 vCPUs (AMD EPYC).", "RPBE single point of a clean slab, with the search for lower states, in the DFT code (108 atoms): 675 s on 16 vCPUs (AMD EPYC).", "RPBE states of a free atom in the DFT code (1 atoms): 13 s on 8 vCPUs (AMD EPYC).", "RPBE points that settle a minimum, and its search for lower states, in the DFT code, 3 runs (109 atoms): 771 to 948 s each on 16 vCPUs (AMD EPYC, Intel Xeon).", "RPBE points that settle a saddle, and its search for lower states, in the DFT code, 4 runs (109 atoms): 1,148 to 7,102 s each on 16 vCPUs (AMD EPYC 9755, Intel Xeon, Intel Xeon 6975P-C, Intel Xeon Platinum 8488C)."]}